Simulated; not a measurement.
{"title": "H₂O₂ breaking the Si–Si back bond of (*Si)₂(*SiH)SiF, on Si(100)-(2×1), with one H on each dimer atom", "sort": "cleavage of a back bond", "process": "chemical etching, by neutral molecules or atoms in a vacuum, with no ions, light or solvent", "equation": "(*Si)₂(*SiH)SiF + H₂O₂(g) → (*Si)(*SiH)SiF(OH) + *Si(OH)", "notation": "A star marks an atom that is bound to the rest of the solid, a dot a dangling bond, and (g) one molecule or atom in the gas.", "surface": "Si(100)-(2×1), with one H on each dimer atom. On the reacting Si atom, F took the place of H.", "molecules": ["H₂O₂, hydrogen peroxide"], "series": [{"series": "A molecule breaks one of a surface atom's bonds (the proton's relay: none; the surface: Si(100)-(2×1), with one H on each dimer atom; the site: 1; the bond: to *Si (a back bond); the atom's end groups: F; the atom's bonds to the solid: 3)", "what_changes": "the etchant", "here": "H₂O₂"}, {"series": "A molecule breaks one of a surface atom's bonds (the etchant: H₂O₂; the proton's relay: none; the surface: Si(100)-(2×1), with one H on each dimer atom; the site: 1; the atom's end groups: F; the atom's bonds to the solid: 3; the kind of bond: one to the solid)", "what_changes": "the bond", "here": "to *Si (a back bond)"}, {"series": "A molecule breaks one of a surface atom's bonds (the etchant: H₂O₂; the proton's relay: none; the surface: Si(100)-(2×1), with one H on each dimer atom; the site: 1; the bond: to *Si (a back bond); the atom's bonds to the solid: 3)", "what_changes": "the atom's end groups", "here": "F"}, {"series": "A molecule breaks one of a surface atom's bonds (the etchant: H₂O₂; the proton's relay: none; the atom's end groups: F; the atom's bonds to the solid: 3; the kind of bond: one to the solid)", "what_changes": "the surface and its site, and where an atom has unlike bonds the one that breaks", "here": "Si(100)-(2×1), with one H on each dimer atom; site 1; (*Si)₂(*SiH)SiF; bond to *Si (a back bond)"}, {"series": "A molecule breaks one of a surface atom's bonds (the etchant: H₂O₂; the proton's relay: none; the surface: Si(100)-(2×1), with one H on each dimer atom; the site: 1; the atom's end groups at first: F; the kind of bond: one to the solid; the earlier steps' gas: HF)", "what_changes": "the number of earlier steps on that atom, and where an atom has unlike bonds the one that breaks", "here": "0, (*Si)₂(*SiH)SiF, bond to *Si (a back bond)"}], "method": {"slab": "The slab was cut from the bulk crystal, with 7 atomic layers and an H-capped back. The lowest 2 layers and their H are held. For this record DFT relaxed all but the 32 held atoms of the slab's 80 (Si₅₆H₂₃F), in a periodic cell of 10.87 by 10.87 Å at 90° (1.18 nm²) that is 25 Å high.", "dft": "Plane-wave PAW DFT, with a cutoff of 570 eV (around which the plane waves fade out), a 2×2 mesh of k-points shifted from Γ by 0.5 and 0.5 of a step, Gaussian smearing of 0.01 eV and a dipole correction. Each gas is one molecule in a box, at the same cutoff. Structures were converged on r²SCAN+rVV10's own forces, to 0.03 eV/Å unless a doubt says otherwise, by our optimiser, in which a learned potential only chooses the next point. Each energy is then a single point with a search for lower electronic states, magnetic ones included. The values in HSE06-D3(BJ), rev-vdW-DF2, RPBE and ωB97M-V are such single points on r²SCAN+rVV10's structures, and not those methods' own minima or saddles. RPBE has no dispersion term, so can put a state that dispersion binds, as it does a large adsorbed molecule, far too high.", "search": "Paths were searched with the potential PET-MAD (PET-MAD-S 1.6, learned from r²SCAN without spin), with D3(BJ) added. From 2 choices of reacting atoms it relaxed 112 poses with the bonds half made, tried to climb from 17 of them to saddles, and drove the bonds from 26 other starts, and found 5 paths, repeats included. One of the lowest paths was then tried in DFT. A path, or another reaction altogether, may exist. Beside those counts, a second search from 40 new starts, with another learned potential, offered DFT no further path. Paths that begin after some other reaction were refused. That was so for 2 of the first search's tries, so another reaction may come first. Products with no other broken bond were also sought from every side of the bond. A further try sought open lines along which to lead the etchant to the bond, but none looked promising in PET-MAD, so DFT followed none.", "zero_point_terms": "They are harmonic, from the vibrations of 14 atoms at and around the reacting bonds, with all the others held.", "warnings": "The optimiser's points go through the program's interface for dynamics, which can warn of a trajectory's energy whenever the search jumps to an unrelated structure. A real change of electronic state at a given structure shows against its single point, and is then listed as a doubt."}, "known_errors": ["Where 17 saddles from the same search were set against experiments, mostly for small molecules on silicon and metals, r²SCAN+rVV10's energy from the gas was off by 0.38 eV on average (70% of their mean size), and too low in 16. Against seven measured activation energies of eliminations from silanes, halodisilanes and germanes in the gas, r²SCAN+rVV10 with zero-point terms was off by 0.18 eV on average (8%), and missed our mark on the changes between like reactions (0.28 eV off, or about 100% of their mean size). On those molecules ωB97M-V (7%) and CCSD(T) (5%) met our marks. The highest step of one atom's removal didn't predict the measured activation energies of eight whole etches of Si and SiO₂, and missed our mark. Three of those, all by halogens or their atoms, had a stage for which no path to a stable product was found, and the other five were off by 0.8 eV on average (about 80%).", "In a random 44 steps with a whole barrier, a harder search from another seed moved that by a mean 0.04 eV (3%), and lowered no highest saddle by over 0.05 eV, but in two it found only a barrier 0.3 or 0.5 eV (5 or 48%) higher. Of eight with a partial or stray path, it lowered one by 1.05 eV (75% of those barriers' mean). Of 11 with no barrier, it gave a saddle in one. ", "Energies are electronic ones, extrapolated to no smearing, with no zero-point, thermal or entropy terms and no spin–orbit coupling. They hold for this slab and coverage, and the slab's size wasn't varied for this case."], "doubts": ["In this step both of the molecule's halves form new bonds. A step in which one atom is taken and the rest escapes as a radical wasn't searched, and may be easier.", "This is the flat monohydride, whereas a wafer that was last cleaned in HF is rougher and richer in H."], "reacting_bonds": {"mechanism_searched": "The reacting Si atom gains OH, and the Si atom from which it parts gains OH.", "where_the_product's_search_began": "directly", "bonds_to_form": ["Si49–O81", "Si48–O82"], "bonds_to_break": ["O81–O82", "Si49–Si48"]}, "outcome": "No path for this step was found, so the barrier is unknown. The search ended thus: “It reacted in another way first.” The product is the lowest that a separate search with the potential found, relaxed by DFT. But a freer search for the etchant's first reaction there, which has a record of its own, did find a path on which this bond parts.", "values": [{"quantity": "barrier", "definition": "No path was found.", "eV": null}, {"quantity": "adsorption energy", "definition": "The energy of the adsorbed complex less that of the reactants apart. It's negative where the gas binds, before it reacts. Only places near the reacting sites were searched.", "eV": {"r²SCAN+rVV10": -0.4, "HSE06-D3(BJ)": -0.35, "rev-vdW-DF2": -0.35, "RPBE": 0.1, "ωB97M-V": -0.41}, "agreement": "The slab's 4 methods with dispersion agree on the sign, and span 0.06 eV, or 15% of r²SCAN+rVV10's value. RPBE, without dispersion, has the opposite sign to r²SCAN+rVV10.", "zero_point_term_to_add_eV": {"r²SCAN+rVV10": 0.05}}, {"quantity": "reaction energy", "definition": "The energy of the surface after the step less that of the reactants apart. It's negative where the step releases energy.", "eV": {"r²SCAN+rVV10": -4.61, "HSE06-D3(BJ)": -4.38, "rev-vdW-DF2": -4.27, "RPBE": -3.45, "ωB97M-V": -4.74}, "agreement": "The slab's 4 methods with dispersion agree on the sign, and span 0.47 eV, or 10% of r²SCAN+rVV10's value. RPBE, without dispersion, has the same sign as r²SCAN+rVV10.", "zero_point_term_to_add_eV": {"r²SCAN+rVV10": 0.07}}], "states": {"about": "All of these are r²SCAN+rVV10's, unless a key names another method. An atom's number is its place in the cell, and a bonded neighbour is any atom within about 1.3 times the sum of the covalent radii, which at a saddle can be a mere contact. Energies count from the surface before the step, with any arriving gas far away. Stiff vibrations are the harmonic ones above 1300 cm⁻¹, of the atoms around the reacting bonds alone. Bader's charges are left out where their basins were doubtful, and on a slab with covalent bonds between like atoms, where their signs can mislead. Löwdin's are on another scale, and are too positive by the electrons that their orbitals miss, as their mean shows. A slab's gap and edges are those of the whole thin slab at its k-points, surface states and underside included, so they aren't the material's own. Those points omit Γ, so they can overstate even the slab's gap, and serve only to compare states. Where a molecule has no bound empty level, its LUMO is a state of its box. The dipole is the whole cell's, and is positive where its positive end is on top.", "in_order": [{"state": "the surface before the step", "is": "a minimum", "lengths_Å": {"Si49–Si48": 2.35}, "stiff_vibrations_per_cm": [2159, 2165], "bonded_neighbours_Å": {"Si48": "Si36 2.35, Si49 2.35, Si56 2.36, Si33 2.38", "Si49": "F80 1.61, Si48 2.35, Si41 2.35, Si52 2.41"}, "loewdin_charges_e": {"Si48": -0.02, "Si49": 0.7, "mean of all atoms": 0.04}, "gap_eV": {"r²SCAN+rVV10": 1.65, "HSE06-D3(BJ)": 2.08}, "band_edges_from_the_vacuum_eV": {"r²SCAN+rVV10": {"highest_filled": -5.43, "lowest_empty": -3.78}, "HSE06-D3(BJ)": {"highest_filled": -5.68, "lowest_empty": -3.6}}, "dipole_e_Å": -0.09}, {"state": "the arriving gas", "is": "a molecule of H₂O₂", "lengths_Å": {"O81–O82": 1.45}, "stiff_vibrations_per_cm": [1335, 1441, 3756, 3760], "bonded_neighbours_Å": {"O81": "H83 0.97, O82 1.45", "O82": "H84 0.97, O81 1.45"}, "loewdin_charges_e": {"O81": -0.36, "O82": -0.36, "mean of all atoms": 0.04}, "homo_lumo_gap_eV": {"r²SCAN+rVV10": 5.96, "HSE06-D3(BJ)": 7.36}}, {"state": "the adsorbed complex", "is": "a minimum off the path, the lowest that was found with the gas whole, which may lie at another site", "energy_eV": -0.4, "lengths_Å": {"O81–O82": 1.45, "H83–F80": 1.89, "O82–Si46": 3.2}, "stiff_vibrations_per_cm": [1364, 1445, 2157, 2163, 3677, 3691], "bonded_neighbours_Å": {"Si46": "Si35 2.35, Si54 2.35, Si51 2.35, Si34 2.38", "F80": "Si49 1.63", "O81": "H83 0.97, O82 1.45", "O82": "H84 0.97, O81 1.45", "H83": "O81 0.97"}, "loewdin_charges_e": {"Si46": 0.04, "F80": -0.48, "O81": -0.35, "O82": -0.35, "H83": 0.43, "mean of all atoms": 0.04}, "gap_eV": {"r²SCAN+rVV10": 1.65, "HSE06-D3(BJ)": 2.08}, "dipole_e_Å": -0.08}, {"state": "the surface after the step", "is": "a minimum", "energy_eV": -4.61, "lengths_Å": {"Si49–O81": 1.67, "Si48–O82": 1.71, "O81–O82": 2.32, "Si49–Si48": 3.54}, "stiff_vibrations_per_cm": [2145, 2149, 3659, 3855], "bonded_neighbours_Å": {"Si48": "O82 1.71, Si56 2.34, Si36 2.34, Si33 2.35", "Si49": "O81 1.67, O82 2.04, F80 1.68, Si41 2.40, Si52 2.40", "O81": "H83 0.96, Si49 1.67", "O82": "H84 0.97, Si48 1.71, Si49 2.04"}, "loewdin_charges_e": {"Si48": 0.52, "Si49": 1.16, "O81": -0.77, "O82": -0.69, "mean of all atoms": 0.04}, "gap_eV": {"r²SCAN+rVV10": 1.85, "HSE06-D3(BJ)": 2.29}, "band_edges_from_the_vacuum_eV": {"r²SCAN+rVV10": {"highest_filled": -5.18, "lowest_empty": -3.33}, "HSE06-D3(BJ)": {"highest_filled": -5.45, "lowest_empty": -3.15}}, "dipole_e_Å": 0.09, "other_bonds_since_the_reactants": "Si49–O82 formed"}]}, "structures": {"about": "Positions in Å of the reacting groups and the atoms that hold them, with the vacuum along +z. The minima and saddles are r²SCAN+rVV10's. The slab is periodic in its plane, so two bonded atoms may be printed a cell apart.", "the surface before the step": "Si33 0.00 5.44 12.48; Si36 2.72 2.72 12.24; Si41 4.15 6.73 13.72; Si48 1.43 4.00 13.72; Si49 3.23 4.92 14.92; Si52 4.94 3.21 14.94; Si56 0.51 2.21 14.95; F80 2.83 5.33 16.43", "the surface after the step": "Si33 -0.06 5.43 12.40; Si36 2.76 2.75 12.25; Si41 4.24 6.75 13.86; Si48 1.25 3.90 13.62; Si49 3.89 5.15 15.62; Si52 5.03 3.12 15.04; Si56 0.43 2.13 14.90; F80 5.26 5.54 16.52; O81 2.87 5.38 16.92; O82 2.04 4.83 14.82; H83 3.34 5.63 17.72; H84 1.51 5.01 15.61"}, "run_times": ["r²SCAN+rVV10 relaxation, with the learned potential PET-MAD choosing the steps, 13 runs (80 to 84 atoms): 25 to 172 s each on 16 vCPUs (AMD EPYC, Intel Xeon).", "r²SCAN+rVV10 single point, with a search for lower electronic states, 16 runs (80 to 84 atoms): 44 to 238 s each on 16 vCPUs (AMD EPYC, Intel Xeon).", "search for the step's paths with the learned potential PET-MAD and D3(BJ), 2 runs (84 atoms): 1,032 to 6,885 s each on 16 vCPUs (AMD EPYC, Intel Xeon).", "starts for a second search with the learned potential PET-MAD and D3(BJ), 2 runs (84 atoms): 329 to 374 s each on 8 vCPUs (AMD EPYC).", "searches for saddles and their ends with a learned potential, and not DFT, 2 runs (84 atoms): 78 to 193 s each on one shared H100.", "r²SCAN+rVV10 relaxation of a molecule in the DFT code, with the learned potential PET-MAD choosing the steps (4 atoms): 28 s on 8 vCPUs (AMD EPYC).", "r²SCAN+rVV10 single point of a molecule in the DFT code, with a search for lower electronic states (4 atoms): 27 s on 8 vCPUs (AMD EPYC).", "r²SCAN+rVV10 search for saddles and their ends in the DFT code, with the learned potential PET-MAD choosing the steps, 2 runs (84 atoms): 782 to 1,690 s each on 16 vCPUs (AMD EPYC, Intel Xeon).", "search for the lowest product with the learned potential PET-MAD and D3(BJ) (84 atoms): 270 s on 16 vCPUs (Intel Xeon).", "rev-vdW-DF2 single point of a molecule in the DFT code, with a search for lower electronic states (4 atoms): 20 s on 8 vCPUs (AMD EPYC).", "RPBE single point of a molecule in the DFT code, with a search for lower electronic states (4 atoms): 10 s on 8 vCPUs (AMD EPYC).", "HSE06-D3(BJ) single point of a molecule in the DFT code, with a search for lower electronic states (4 atoms): 17 s on 8 vCPUs (AMD EPYC).", "ωB97M-V single point of a molecule in the DFT code, with a search for lower electronic states (4 atoms): 41 s on 8 vCPUs (AMD EPYC).", "rev-vdW-DF2 single point, with a search for lower electronic states, 3 runs (80 to 84 atoms): 32 to 56 s each on 16 vCPUs (AMD EPYC, Intel Xeon).", "RPBE single point, with a search for lower electronic states, 3 runs (80 to 84 atoms): 26 to 72 s each on 16 vCPUs (AMD EPYC, Intel Xeon).", "HSE06-D3(BJ) single point, with a search for lower electronic states, 3 runs (80 to 84 atoms): 13 to 17 s each on one H200.", "ωB97M-V single point, with a search for lower electronic states, 3 runs (80 to 84 atoms): 32 to 40 s each on one H200.", "r²SCAN+rVV10 force constants by finite differences in the DFT code, 6 runs (80 to 84 atoms): 524 to 1,974 s each on 16 vCPUs (AMD EPYC, Intel Xeon).", "r²SCAN+rVV10 force constants by finite differences in the DFT code (4 atoms): 91 s on 8 vCPUs (AMD EPYC).", "rev-vdW-DF2 single points on 3 structures in the DFT code, with a search for lower electronic states (84 atoms): 137 s on 16 vCPUs (AMD EPYC).", "RPBE single points on 3 structures in the DFT code, with a search for lower electronic states (84 atoms): 101 s on 16 vCPUs (AMD EPYC).", "HSE06-D3(BJ) single points on 3 structures in the DFT code, with a search for lower electronic states (84 atoms): 40 s on one H200.", "search for open lines to the bond with the learned potential PET-MAD and D3(BJ) (84 atoms): 583 s on 16 vCPUs (AMD EPYC).", "search for an intact product with the learned potential PET-MAD and D3(BJ) (84 atoms): 503 s on 16 vCPUs (AMD EPYC)."]}